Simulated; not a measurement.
{"formula": "SrNbO3", "space_group": "P4/mbm", "property": "Bader charges", "method": {"name": "r²SCAN, with Bader's analysis of the density", "program": "our DFT code", "known_error": "In our tests on over 100 crystals, our DFT code's and VASP's mean charges of an element differed by 0.01 e in the median, and by about 0.3 e at most, in perchlorates, where our DFT code's match a calculation with all the electrons."}, "notes": ["A Bader charge is not an oxidation state: in a salt it's usually smaller, and in an alloy it also counts how the atoms share the space.", "Our own script averages the atoms' charges, and gives any maximum of the density on a bond between two like atoms of a non-metal or metalloid to those atoms.", "Electrons between the atoms, as in an electride, count as an atom's unless the density has a maximum there.", "The remaining notes are on the crystal's structure and ground state.", "A measured crystal that otherwise matches it is reported with a distortion to a lower symmetry, which the calculated one lacks."], "structure": {"cell": {"a": 5.678, "c": 4.06}, "sites": [["Sr", "2c", 0, 0.5, 0.5], ["Nb", "2a", 0, 0, 0], ["O", "2b", 0, 0, 0.5], ["O", "4g", 0.2189, 0.7189, 0]], "relaxed_in": "r²SCAN", "starting_structure": "a calculated one from the Alexandria database"}, "values": {"mean_charges_e": {"Sr": 1.63, "Nb": 2.48, "O": -1.37}, "mean_basin_volumes_Å3": {"Sr": 16.3, "Nb": 9.8, "O": 13.1}}, "ground_state": {"method": "r²SCAN", "program": "our DFT code", "energy_above_hull_meV_per_atom": 0, "magnetic_order": "none"}, "run_times": {"this_property": ["Our DFT code, r²SCAN single point with Bader charges (10 atoms, 648 k-points): 18 s on 4 vCPUs (AMD EPYC)."]}}